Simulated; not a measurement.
{"formula": "CrSn2F6", "space_group": "P-1", "property": "relaxed structure and formation energy", "method": {"name": "r²SCAN+U+rVV10 (U = 1 eV on Cr)", "program": "dft", "known_error": "On oxides and halides with a U in our tests, it missed measured formation enthalpies by 0.03 eV per atom and volumes by 2% on average; but in 131 F-rich crystals, r²SCAN+rVV10, mostly without a U, made every volume smaller than the measured one, by 6% on average. Its competing phases and elements may have used any of our builds. Put on one zero, their energies agreed within 0.13 meV per atom in nine of ten, but about one magnetic run in fifty ended in another state."}, "notes": ["DFT took every step of the relaxation. No distortion of lower symmetry was looked for, except any that an order of spins or orbitals brings, so the crystal may be unstable against one.", "The values with spin–orbit coupling rest on a further run, with no atom moved and the spins started along c. All the others leave it out.", "The hull is built from a list of measured and predicted phases of these elements, in the same method. Most of those were relaxed by a learned potential and then loosely by DFT, which in a few left the potential's cell as it was.", "The energies of the metals with a U, and of O₂, F₂ and Cl₂, each have a shift that is fitted to measured formation enthalpies.", "In our tests on fluorides of Cr and Co, the method favoured the metal's higher valence by about 0.2 eV per metal atom, which bears on the energy above the hull.", "A label such as F1 counts that element's sites, in the structure's order.", "The formation energy is relative to Cr's fitted energy, grey Sn and F₂'s fitted energy.", "Our list of phases has no other structure of this formula, so none was compared.", "Its gap is called direct or indirect in the zone of the magnetic cell, which is twice as large as the crystal's primitive cell and folds its bands.", "In our tests on five chlorides and bromides, the gap in r²SCAN with a U was up to 1.5 eV too narrow. We have tested no fluoride, whose gap may be several eV too narrow.", "r²SCAN+U+rVV10 can choose the wrong magnetic order, or give one to a crystal that really has none."], "caution": "Some of these results are doubtful; see the notes after them.", "structure": {"cell": {"a": 4.333, "b": 5.299, "c": 6.578, "alpha": 111.66, "beta": 98.27, "gamma": 91.94}, "sites": [["Cr", "1a", 0, 0, 0], ["Sn", "2i", 0.3865, 0.3245, 0.6703], ["F", "2i", 0.2232, 0.3261, 0.2355], ["F", "2i", 0.303, 0.7743, 0.0847], ["F", "2i", 0.2857, 0.8573, 0.5387]], "relaxed_in": "r²SCAN+U+rVV10 (U = 1 eV on Cr)", "before_relaxation": {"source": "a calculated one from the Alexandria database", "space_group": "P-1", "cell": {"a": 4.203, "b": 5.849, "c": 6.454, "alpha": 116.9, "beta": 95.81, "gamma": 90.16}, "sites": [["Cr", "1a", 0, 0, 0], ["Sn", "2i", 0.372, 0.3202, 0.6599], ["F", "2i", 0.2351, 0.3171, 0.2649], ["F", "2i", 0.2572, 0.7623, 0.0913], ["F", "2i", 0.2639, 0.8922, 0.5694]]}}, "values": {"formation_energy_eV_per_atom": -2.457, "energy_above_hull_meV_per_atom": 110, "band_gap_eV": 2.94, "gap_is_direct": false, "least_direct_gap_eV": 3.04, "density_g_per_cm3": 4.84, "volume_Å3_per_atom": 15.36, "magnetic_order": "antiferromagnetic", "kind_of_order_is_decided_in_this_method": false, "net_moment_μB_per_formula_unit": 0.0, "formation_energy_with_spin_orbit_eV_per_atom": -2.449, "band_gap_with_spin_orbit_eV": 2.93, "dimensions_of_bonding": 2, "is_polar": false, "nearest_neighbours_Å": {"Cr–F": 1.95, "Sn–F": 2.12}, "neighbours": {"Cr": "4 F (2 at 1.95 and 2 at 1.96 Å) [CrF₄ square]", "Sn": "5 F (4 at 2.12 to 2.30 and 1 at 2.85 Å) [2 more F at 2.96 to 3.00 Å]", "F1": "1 Cr at 1.95 Å and 2 Sn at 2.30 and 2.85 Å", "F2": "1 Cr at 1.96 Å and 1 Sn at 2.17 Å (Cr–F–Sn 152°)", "F3": "2 Sn at 2.12 and 2.30 Å (109° apart)"}, "shortest_distances_of_other_pairs_Å": {"Sn–Sn": 3.6, "Cr–Sn": 3.75}, "lowest_mixture_of_other_formulas": [{"formula": "SnF2", "space_group": "Pbcn", "share_of_atoms": 0.5, "formation_energy_eV_per_atom": -2.426, "structure_is_from": "our own calculations"}, {"formula": "CrF3", "space_group": "R-3c", "share_of_atoms": 0.444, "formation_energy_eV_per_atom": -3.045, "structure_is_from": "the Materials Project"}, {"formula": "Sn", "share_of_atoms": 0.056}], "energy_above_that_mixture_meV_per_atom": 110, "lower_form_from_a_second_start": {"space_group": "P-1", "cell": {"a": 4.575, "b": 5.308, "c": 6.698, "alpha": 118.06, "beta": 105.1, "gamma": 81.71}, "sites": [["Cr", "1a", 0, 0, 0], ["Sn", "2i", 0.2935, 0.3177, 0.6534], ["F", "2i", 0.1389, 0.475, 0.3398], ["F", "2i", 0.3572, 0.7308, -0.0272], ["F", "2i", 0.0542, 1.0571, 0.7405]]}}, "notes_on_the_results": {"notes": ["A second start reached a lower form with another magnetic state, so the kind of order isn't decided.", "The lowest orders that were compared lie within 1 meV per magnetic atom of each other, so in this method the crystal would order only below about 10 K, if at all, unless other pairs of spins couple more strongly.", "Through its 4 F, Cr shares corners with 6 Sn. Through its 5 F, Sn shares edges with 2 Sn, and corners with 3 Cr.", "The strongest bonds, judged by their lengths, form layers, and the shortest contact between those is Sn–F at 2.96 Å.", "Started from a learned potential's guess instead, DFT relaxes the crystal into another form, with space group P-1 and 15.39 Å³ per atom, which is 16 meV per atom lower, and which the energy above the hull doesn't count. That form is ferromagnetic, with moments of up to 3.09 μB within atomic spheres.", "Neighbours in that form: Cr has 6 F (2 at 1.98, 2 at 2.00 and 2 at 2.50 Å). Sn has 6 F (3 at 2.12 to 2.23 and 3 at 2.51 to 2.70 Å) [1 more F at 2.94 Å]. F1 has 2 Sn at 2.12 and 2.51 Å and 1 Cr at 2.50 Å. F2 has 1 Cr at 2.00 Å and 2 Sn at 2.22 and 2.70 Å. F3 has 1 Cr at 1.98 Å and 2 Sn at 2.23 and 2.69 Å. The shortest Cr–Sn distance is 3.55 Å and Sn–Sn 3.58 Å.", "In that form the strongest bonds, judged by their lengths, form chains, and the shortest contact between those is Sn–F at 2.51 Å.", "The other values and the later notes are of the crystal, and not of that form.", "The SnF₂ in the mixture lies 5 meV per atom below a measured form, which is in space group C2/c (COD 1523455).", "Occupations of the d shells' natural orbitals, out of 1 for each spin, with U = 1 eV on Cr: Cr, majority 0.99 × 2, 0.98, 0.91, 0.20 and minority 0.15, 0.06, 0.04 × 3.", "The electrons with a U may settle in several states, and this is the lowest that a search found in this cell."]}, "run_times": {"relaxation_and_ground_state": ["The learned potential PET-OMat, first guess at the structure, which DFT may not use (9 atoms): 11 s on 4 vCPUs (AMD EPYC).", "r²SCAN+U+rVV10 single point, 11 runs (9 atoms, spin-polarised): from 10 s (45 k-points, light settings) to 17 s (72 k-points) on 4 vCPUs (AMD EPYC), summing to 2.6 min.", "r²SCAN+U+rVV10 single point, 27 runs (spin-polarised, light settings): from 6 s (18 atoms, 3×3×3 k-mesh) to 13 s (18 atoms, 100 k-points) on 16 vCPUs, summing to 4.2 min.", "r²SCAN+U+rVV10 search for the lowest filling of the orbitals, 4 runs (spin-polarised, light settings): from 12 s (9 atoms, 18 k-points) to 19 s (18 atoms, 12 k-points) on 4 vCPUs (AMD EPYC), summing to 59 s.", "r²SCAN+U+rVV10 relaxation, 9 runs (spin-polarised): from 9 s (9 atoms, 48 k-points, 2 steps) to 29 s (18 atoms, 160 k-points, 2 steps) on 16 vCPUs (AMD EPYC), summing to 3.0 min.", "r²SCAN+U+rVV10 single point with band energies, 4 runs (18 atoms, spin-polarised): from 9 s (3×3×3 k-mesh, bands at 14 k-points) to 44 s (160 k-points, bands at 156 k-points) on 16 vCPUs (AMD EPYC), summing to 95 s.", "r²SCAN+U+rVV10+SOC single point with band energies (18 atoms, 3×3×3 k-mesh, bands at 14 k-points): 24 s on 16 vCPUs (AMD EPYC).", "Together these used 2.7 vCPU-hours."]}}